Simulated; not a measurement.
{"formula": "LaRuIr2Ga4", "space_group": "R-3m", "property": "orbital make-up of the electronic states", "method": {"name": "r²SCAN, with Löwdin's projections of the states", "program": "our DFT code", "known_error": "In our tests on 61 crystals, our DFT code and VASP agreed within 0.05 eV on a centre and 1 point on a share nine times in ten, but another choice of orbitals often changes a share by 10 to 60% of itself, and typically moves a centre by 0.1 eV, or by 0.3 for an early metal's d and 0.7 for a metal's p."}, "notes": ["Our DFT code projects the states on free atoms' orbitals, made orthogonal by Löwdin's method, and our own script averages over energy, so counts and shares are approximate.", "A shell's centre is the mean energy of the middle 80% of its filled states, over all its element's atoms, and its marks are the means around their 10% and 90% points. Its count includes its share of the bonds, so a formally empty shell has one too.", "Energies are from the Fermi level, and states are counted down to −12 eV, or −17 for La 5d, Ga 4s and Ga 4p. A shell may have gaps between its marks, so its centre is a mean and needn't be a level. Weight in a distant band can pull a mark far out, and the centre too.", "Densities of states are of both spins, and are converged to about 5%, except beside narrow peaks and in dips. Those at the Fermi level are averaged over about 0.1 eV, so beside a steep edge they take in its tail.", "The rest of the states lies in shells that aren't named, such as most elements' outer s, or in no orbital, as between the atoms. Most metals' empty p shells aren't projected on, so their neighbours' counts and shares take in part of that weight.", "The d shell of La is wide enough to take in part of the neighbours' states, so its weight in the filled states and at the Fermi level can be too high.", "The f shell of La is empty in the free atom, so its count is mixed in from other states, and its weight in the filled states and at the Fermi level depends much on the projection.", "These states are calculated without spin–orbit coupling, which would split Ir 5d."], "values": {"filled_shells": {"La 5d": {"electrons_per_atom": 2.1, "centre_eV": -2.14, "lower_mark_eV": -6.4, "upper_mark_eV": -0.3}, "La 4f": {"electrons_per_atom": 0.1, "centre_eV": -1.6, "lower_mark_eV": -4.5, "upper_mark_eV": -0.2}, "Ru 4d": {"electrons_per_atom": 7.5, "centre_eV": -2.26, "lower_mark_eV": -5.6, "upper_mark_eV": -0.6}, "Ir 5d": {"electrons_per_atom": 8.1, "centre_eV": -2.68, "lower_mark_eV": -5.1, "upper_mark_eV": -0.9}, "Ga 4s": {"electrons_per_atom": 1.0, "centre_eV": -7.07, "lower_mark_eV": -9.6, "upper_mark_eV": -2.9}, "Ga 4p": {"electrons_per_atom": 2.0, "centre_eV": -3.69, "lower_mark_eV": -8.1, "upper_mark_eV": -0.9}}, "states_at_the_fermi_level_per_eV_per_atom": 0.36, "mean_states_per_eV_per_atom_in_ranges_from_the_fermi_level": {"−1.5 to 0 eV": 0.8, "−0.3 to 0 eV": 0.52, "0 to 0.3 eV": 0.36, "0 to 1.5 eV": 0.38}, "shares_at_the_fermi_level_percent": {"Ir 5d": 27, "La 5d": 24, "Ga 4p": 20, "Ru 4d": 20, "La 4f": 2, "Ga 4s": 2, "the rest": 5}, "states_at_the_fermi_level_per_eV_per_atom_of_its_element": {"La 5d": 0.69, "La 4f": 0.067, "Ru 4d": 0.57, "Ir 5d": 0.4, "Ga 4s": 0.012, "Ga 4p": 0.15}}, "structure": {"cell": {"a": 4.234, "c": 26.716}, "sites": [["La", "3a", 0, 0, 0], ["Ru", "3b", 0, 0, 0.5], ["Ir", "6c", 0, 0, 0.2345], ["Ga", "6c", 0, 0, 0.1337], ["Ga", "6c", 0, 0, 0.406]], "relaxed_in": "r²SCAN", "starting_structure": "a calculated one from the Alexandria database"}, "ground_state": {"method": "r²SCAN", "program": "our DFT code", "energy_above_hull_meV_per_atom": 77, "magnetic_order": "none"}, "notes_on_the_results": {"notes": ["Within 1.5 eV of the Fermi level the density of states, per eV and atom and averaged over about 0.1 eV, is highest (1.31) at −1.45 eV. Within 1.5 eV of the Fermi level it is lowest (0.26) at +0.50 eV."]}, "run_times": {"this_property": ["Our DFT code, r²SCAN single point with density of states (8 atoms, 10×10×10 k-mesh, 18×18×18 k-mesh for the density of states): 38 s on 16 vCPUs (AMD EPYC)."]}}